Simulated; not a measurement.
{"formula": "Sc2Co21B6", "space_group": "Fm-3m", "property": "electric field gradients and quadrupole couplings", "method": {"name": "r²SCAN", "program": "dft", "known_error": "In our tests on 74 crystals, none a known magnet or with a U, 83 quadrupole couplings lay typically 10% from the measured ones, but small ones can be far off, and in four salts with nearly degenerate d orbitals Fe's Mössbauer splittings were mostly 1.6 to 3 times too large."}, "notes": ["The gradients are for atoms at rest. Vzz is the tensor's principal value of largest size. A coupling is the size of eQVzz/h, for the isotope's tabulated quadrupole moment Q (Stone, IAEA, INDC(NDS)-0833, 2021). A site's number counts its element's sites in the structure's order.", "The gradients are those of the magnetic state, whose order, uneven filling of the orbitals or slight distortion can give a site a gradient or an asymmetry that the structure's symmetry forbids. Where it makes a site's atoms differ, the largest is given. An NQR line leaves out the hyperfine field of that order, which would split it.", "The remaining notes are on the crystal's structure and ground state.", "r²SCAN puts the magnetic metals Cr, Fe and Co too low in energy beside many of their compounds, so one that has been made can seem unstable, most of all where that element is among its competing phases.", "r²SCAN can give a metal moments that are too large, or that the real one lacks, and can choose the wrong order."], "caution": "Some of these results are doubtful; see the notes after them.", "values": {"sites": {"Sc": {"Vzz_1e21_V_per_m2": 0.0}, "Co1": {"Vzz_1e21_V_per_m2": 0.0}, "Co2": {"Vzz_1e21_V_per_m2": -2.08, "asymmetry": 0.0, "isotope": "59Co", "quadrupole_coupling_size_MHz": 21.1, "highest_NQR_line_MHz": 4.53}, "Co3": {"Vzz_1e21_V_per_m2": 5.19, "asymmetry": 0.6, "isotope": "59Co", "quadrupole_coupling_size_MHz": 52.7, "highest_NQR_line_MHz": 10.9}, "B": {"Vzz_1e21_V_per_m2": 0.3, "asymmetry": 0.0, "Vzz_axis": "along ⟨100⟩", "isotope": "11B", "quadrupole_coupling_size_MHz": 0.298, "highest_NQR_line_MHz": 0.149}}}, "structure": {"cell": {"a": 10.526}, "sites": [["Sc", "8c", 0.25, 0.25, 0.25], ["Co", "4a", 0, 0, 0], ["Co", "32f", 0.3868, 0.3868, 0.3868], ["Co", "48h", 0, 0.1719, 0.1719], ["B", "24e", 0.2684, 0, 0]], "relaxed_in": "r²SCAN", "starting_structure": "a calculated one from the Materials Project"}, "ground_state": {"method": "r²SCAN", "program": "dft", "energy_above_hull_meV_per_atom": 43, "magnetic_order": "ferromagnetic"}, "notes_on_the_results": {"notes": ["Among the atoms of B, Vzz lies along 3 different directions.", "By Löwdin's projections, B's p orbital along the axis of Vzz holds 1.00 electrons, and the two across it 1.03 each on average. These counts move charge from anions to cations, so they compare only between sites with like neighbours, and to about 0.03 electron. In our tests an imbalance of under 0.2 electron followed the gradient poorly.", "At Co2 and Co3, a coarser mesh of k-points may change the gradient by up to a quarter, or by 0.04 × 10²¹ V/m² where it is small."]}, "run_times": {"this_property": ["r²SCAN single point with electric field gradients, 2 runs (29 atoms, spin-polarised): 36 s (6×6×6 k-mesh) and 56 s (7×7×7 k-mesh) on 16 vCPUs (AMD EPYC).", "r²SCAN single point (29 atoms, 7×7×7 k-mesh, spin-polarised): 61 s on 16 vCPUs (AMD EPYC).", "Together these used 41 vCPU-minutes."]}}